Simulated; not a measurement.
{"formula": "Y2(CN2)3", "space_group": "R-3c", "property": "Seebeck coefficient against doping and temperature", "of": {"carriers": "holes"}, "method": {"name": "Boltzmann equation at a constant relaxation time, on r²SCAN's bands with spin–orbit coupling", "program": "The DFT code and BoltzTraP2 26.3.1", "known_error": "In our only tests with gaps over 1 eV in r²SCAN, on three oxides and TiCoSb, whose gaps reach 2.2 eV, it fell short of all 14 measured coefficients, typically by a third. Our checks add no k-points between the lines that a note describes, so a value can occasionally be off by several times what they show, above all where many bands cross near an edge, as in a supercell."}, "notes": ["Each mass is that of one parabolic band with as many holes and the same conductivity or Seebeck coefficient.", "The values without an axis are for grains of all orientations side by side.", "While one sign of carrier conducts, the coefficient depends on how the relaxation time changes with energy, and not on its length. The second set of values has scattering in proportion to the density of states, which in doped crystals missed measurements by more, nearly always falling short, and sometimes had the wrong sign.", "Doping only moves the Fermi level in the static crystal's bands, which is crude at 10²¹ per cm³. Phonon drag and polarons are left out, and whether the crystal can be so doped or so heated isn't calculated.", "The remaining notes are on the crystal's structure and ground state.", "The gap in r²SCAN is typically 20 to 30% too narrow, by our tests."], "caution": "Some of these results are doubtful; see the notes after them.", "structure": {"cell": {"a": 6.451, "c": 29.738}, "sites": [["Y", "12c", 0, 0, 0.1635], ["C", "18e", 0.2926, 0, 0.25], ["N", "36f", 0.0065, 0.4143, 0.9553]], "relaxed_in": "r²SCAN", "starting_structure": "a calculated one from the Materials Project"}, "values": {"net_doping_per_cm3": [1e+18, 1e+19, 1e+20, 1e+21], "seebeck_coefficient_microvolt_per_K": {"300 K": [776, 578, 380, 183], "600 K": [829, 630, 432, 233], "900 K": [855, 656, 458, 258]}, "seebeck_coefficient_with_scattering_by_density_of_states_microvolt_per_K": {"300 K": [757, 559, 361, 165], "600 K": [816, 617, 419, 221], "900 K": [848, 649, 451, 253]}, "seebeck_coefficient_by_axis_microvolt_per_K": {"a": {"300 K": [768, 570, 372, 173], "600 K": [816, 618, 419, 220], "900 K": [845, 646, 448, 249]}, "c": {"300 K": [785, 587, 389, 194], "600 K": [840, 642, 444, 245], "900 K": [863, 665, 466, 267]}}, "conductivity_over_relaxation_time_1e18_per_ohm_m_s": {"300 K": [0.0096, 0.096, 0.95, 9.0], "600 K": [0.0073, 0.073, 0.73, 7.0], "900 K": [0.0058, 0.058, 0.58, 5.5]}, "conductivity_over_relaxation_time_by_axis_1e18_per_ohm_m_s": {"a": {"300 K": [0.0076, 0.076, 0.76, 7.1], "600 K": [0.0053, 0.053, 0.53, 5.0], "900 K": [0.004, 0.04, 0.4, 3.8]}, "c": {"300 K": [0.013, 0.13, 1.3, 13], "600 K": [0.011, 0.11, 1.1, 11], "900 K": [0.0094, 0.094, 0.93, 9.1]}}, "fermi_level_below_the_valence_band_top_eV": {"300 K": [-0.18, -0.12, -0.06, 0.01], "600 K": [-0.41, -0.29, -0.17, -0.04], "900 K": [-0.65, -0.47, -0.29, -0.1]}, "conductivity_mass_in_electron_masses": {"300 K": [2.9, 2.9, 3.0, 3.1], "600 K": [3.8, 3.9, 3.9, 4.0], "900 K": [4.9, 4.9, 4.9, 5.1]}, "seebeck_mass_in_electron_masses": {"300 K": [8.9, 8.9, 8.9, 8.3], "600 K": [6.7, 6.7, 6.7, 6.3], "900 K": [5.5, 5.5, 5.4, 5.2]}, "highest_power_factor_over_relaxation_time_1e10_W_per_m_K2_s": {"300 K": 30, "600 K": 38, "900 K": 37}, "doping_at_that_power_factor_per_cm3": {"300 K": 1e+21, "600 K": 1e+21, "900 K": 1e+21}, "seebeck_coefficient_at_that_power_factor_microvolt_per_K": {"300 K": 183, "600 K": 233, "900 K": 258}, "gap_of_these_bands_eV": 4.4}, "ground_state": {"method": "r²SCAN", "program": "dft", "energy_above_hull_meV_per_atom": 7, "magnetic_order": "none"}, "notes_on_the_results": {"notes": ["The bands have a gap of 4.40 eV, against a gap of 4.40 eV without spin–orbit coupling.", "Within 0.3 eV of their top, the valence bands have maxima at the zone-boundary point k = (0, 0.5, 1) (one valley), at a point near k = (0.25, 0.32, 1.31) (2 valleys, 0.03 eV lower), at the zone-boundary point k = (0, 0.5, 1) (3 valleys, 0.10 eV lower), at the zone-boundary point k = (0, 0, 1.5) (one valley, shared by 2 bands, 0.18 eV lower) and further off at other points. Here k is in the reciprocal axes of the conventional cell. Valleys with a barrier of under 15 meV between them count as one. Where two bands cross, the interpolation can make the crossing look like a valley.", "The sums count the calculated bands' states within 1.2 eV of the band edges, with BoltzTraP2's limit on the Fermi function's argument (fd._FD_XMAX) set to 60. For the second set, our script finds the mean squared velocity at each energy in bins of 0.005 meV, on up to eight randomly shifted k-meshes.", "BoltzTraP2 interpolated the bands from 419 k-points that symmetry leaves distinct, and misses further points near the edges by about 1 meV. The crystal's lattice planes lie up to 9.9 Å apart, so each k-point near a band edge was put on a line of 12 across the zone, at right angles to those planes. As a check, the sums were repeated with lines of half as many, and with a Fourier series that is smoother from one line to the next, each time with other random shifts. That changes the given tables of Seebeck coefficients and conductivities by 2% or less, with a coefficient's size taken as at least 86 μV/K and at most 500.", "The highest power factor is sought among the dopings of 10¹⁷ to 10²¹ per cm³ that give the coefficient the carriers' own sign, and leave the Fermi level within 0.5 eV of the gap. At 300, 600 and 900 K it is still rising at one of those limits.", "The remaining notes are on the crystal's structure and ground state.", "The crystal lies 7 meV per atom above another structure of this formula, one built by analogy with a form of Tm₂C₃N₆, in space group C2/m."]}, "run_times": {"this_property": ["r²SCAN+SOC single point with band energies, 3 runs (22 atoms, 36 k-points): from 13 s (bands at 16 k-points) to 49 s (bands at 117 k-points) on 16 vCPUs (AMD EPYC), summing to 1.7 min.", "r²SCAN+SOC single point with band energies (22 atoms, 36 k-points, bands at 224 k-points): 93 s on 16 vCPUs (Intel Xeon).", "BoltzTraP2, band interpolation and Boltzmann transport, 3 runs (22 atoms, 21 bands): from 21 s (365 irreducible k-points) to 23 s (419 irreducible k-points) on 4 vCPUs (AMD EPYC), summing to 66 s.", "BoltzTraP2, band interpolation and search for valleys (22 atoms, 21 bands, 201 irreducible k-points): 3 s on 4 vCPUs (AMD EPYC).", "Together these used 57 vCPU-minutes."]}}